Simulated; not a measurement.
{"formula": "In3AsTe3", "space_group": "Cm", "property": "effective masses", "method": {"name": "r²SCAN+rVV10 without spin–orbit coupling or phonons, as the bare bands' conductivity masses, averaged over each edge's carriers at 300 K", "program": "The DFT code and BoltzTraP2 26.3.1"}, "notes": ["A carrier's mass is the harmonic mean over directions.", "The distance to the next band is the least at one k-point, among the states within 0.1 eV of the edge.", "Spin–orbit coupling on its heavy atoms can change the masses markedly.", "The remaining notes are on the crystal's structure and ground state.", "The ground state's two gaps alone don't show whether spin–orbit coupling has inverted the bands."], "caution": "Some of these results are doubtful; see the notes after them.", "values": {"electron_mass_mₑ": 0.082, "electron_masses_by_direction_mₑ": {"along b": 0.057, "at 2° from c": 0.094, "at 2° from the normal to the bc plane": 0.12}, "electron_density_of_states_mass_mₑ": 0.075, "effective_density_of_conduction_states_at_300_K_per_cm3": 5.2e+17, "conduction_bottom_at": "Γ", "distance_to_the_next_conduction_band_eV": 0.9, "hole_mass_mₑ": 0.49, "hole_masses_by_direction_mₑ": {"along b": 0.19, "at 10° from the normal to the ab plane": 1.3, "at 10° from a": 7.7}, "hole_density_of_states_mass_mₑ": 1.4, "effective_density_of_valence_states_at_300_K_per_cm3": 4.1e+19, "valence_top_at": "Γ", "distance_to_the_next_valence_band_eV": 0.63}, "structure": {"cell": {"a": 14.464, "b": 4.342, "c": 7.576, "beta": 99.46}, "sites": [["In", "2a", 0, 0, 0], ["In", "2a", 0.2426, 0, 0.7737], ["In", "2a", 0.4944, 0, 0.5207], ["As", "2a", 0.4293, 0, 0.8245], ["Te", "2a", 0.1902, 0, 0.1024], ["Te", "2a", 0.6896, 0, 0.5344], ["Te", "2a", 0.9117, 0, 0.3128]], "relaxed_in": "r²SCAN+rVV10", "starting_structure": "a calculated one, made by putting other elements into a structure from the Materials Project or the Crystallography Open Database and relaxing it with the learned potential PET-OMat"}, "ground_state": {"method": "r²SCAN+rVV10", "program": "dft", "energy_above_hull_meV_per_atom": 8, "magnetic_order": "none"}, "notes_on_the_results": {"notes": ["Spin–orbit coupling may invert these bands, which would make these masses false.", "The gap of these bands, 0.11 eV, is well under HSE06's with spin–orbit coupling, 0.36, so a light band's mass is probably too light.", "The remaining notes are on the crystal's structure and ground state.", "In r²SCAN+rVV10, a gap as narrow as this crystal's is often half the real one, or less."], "on_the_method": {"known_error": "These bands' gap is far from HSE06's, which our tests don't cover, and a light band's mass can then be off by a factor of two or more."}}, "run_times": {"this_property": ["r²SCAN+rVV10 single point with band energies, 5 runs (7 atoms, 96 k-points): from 16 s (bands at 69 k-points) to 24 s (bands at 320 k-points) on 16 vCPUs (AMD EPYC), summing to 1.8 min.", "r²SCAN+rVV10 single point with band energies (7 atoms, 96 k-points, bands at 39 k-points): 26 s on 4 vCPUs (AMD EPYC).", "BoltzTraP2, band interpolation and Boltzmann transport (7 atoms, 2 bands, 526 irreducible k-points): 28 s on 4 vCPUs (AMD EPYC).", "Together these used 32 vCPU-minutes."]}}